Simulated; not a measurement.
{"material": "amorphous Ti₅₄Bi₄₆ oxide", "nominal_atomic_percent": {"Bi": 16.61, "O": 63.9, "Ti": 19.49}, "how_its_cells_were_made": "The learned potential PET-MAD-S 1.6 cooled 6 melts of about 97 atoms (starting temperature 3300 to 4100 K) at 72 to 89 K/ps, with its pressure corrected to DFT's, to 45% of their starting temperature, and then to 300 K in a few ps. VASP, in r²SCAN+rVV10 without spin, then relaxed each glass's atoms and volume at 0 K. Springs kept the hot anions from pairing. So fast a quench leaves more disorder than a real glass has, and the composition may really crystallise or unmix.", "cell": "Number 2 of 6. One cell's values scatter about the glass's.", "atoms_in_the_cell": {"Bi": 16, "O": 62, "Ti": 19}, "structure": {"method": "A learned potential's quench, last relaxed in r²SCAN+rVV10 by our DFT code.", "cubic_cell_side_angstrom": 10.983, "positions_angstrom": {"Bi": [[8.48, 3.84, 0.11], [6.45, 1.73, 5.28], [4.28, 4.49, 10.88], [0.79, 5.28, 8.72], [2.74, 0.19, 1.86], [3.53, 10.39, 6.13], [3.9, 7.31, 8.07], [1.47, 4.11, 3.02], [3.06, 7.88, 0.76], [9.65, 4.85, 4.95], [7.55, 9.64, 0.53], [3.34, 3.15, 6.81], [6.87, 4.54, 7.37], [0.08, 1.57, 5.56], [5.06, 1.48, 9.71], [1.39, 1.9, 9.82]], "O": [[9.99, 9.78, 10.49], [6.54, 5.62, 3.32], [5.45, 1.39, 3.42], [2.4, 5.91, 6.98], [5.21, 10.96, 8.26], [10.2, 9.0, 8.14], [10.69, 7.76, 0.72], [3.37, 1.27, 0.16], [1.45, 10.78, 5.28], [4.25, 9.92, 4.18], [10.17, 4.11, 9.75], [4.42, 1.47, 5.98], [7.82, 3.3, 8.88], [0.33, 6.16, 3.52], [9.75, 8.76, 5.34], [10.71, 6.27, 6.19], [5.25, 8.66, 6.92], [2.26, 4.58, 10.19], [10.03, 0.05, 4.31], [3.91, 4.62, 2.0], [7.94, 10.59, 8.91], [7.2, 10.74, 5.59], [7.72, 8.51, 7.2], [4.24, 9.47, 1.51], [0.61, 2.98, 7.98], [8.1, 6.42, 6.02], [6.43, 7.83, 1.36], [5.27, 6.29, 5.75], [8.55, 1.86, 1.34], [0.94, 7.54, 9.59], [2.38, 8.81, 7.57], [0.37, 0.61, 1.64], [5.9, 2.87, 1.5], [6.76, 10.23, 2.65], [4.95, 3.8, 7.95], [1.67, 9.74, 0.44], [0.94, 10.95, 8.87], [6.79, 8.51, 4.38], [8.31, 7.52, 10.54], [6.22, 0.46, 0.41], [10.53, 2.59, 3.45], [2.85, 5.44, 4.26], [1.6, 8.04, 5.15], [6.47, 6.16, 8.64], [4.99, 3.83, 4.48], [7.99, 1.15, 3.59], [9.61, 6.62, 8.51], [9.28, 3.49, 6.56], [9.23, 10.25, 2.07], [6.1, 8.71, 9.69], [3.36, 8.75, 9.82], [8.69, 7.61, 2.87], [4.43, 7.33, 3.16], [2.83, 2.38, 3.17], [0.4, 8.89, 2.86], [9.21, 5.46, 1.68], [3.1, 1.87, 8.52], [6.86, 5.42, 0.41], [9.73, 0.99, 7.23], [0.81, 4.2, 5.09], [9.84, 1.49, 9.68], [4.55, 6.57, 10.63]], "Ti": [[6.51, 9.66, 8.21], [10.86, 9.75, 1.2], [4.73, 5.78, 4.06], [10.0, 7.9, 9.81], [4.54, 3.04, 2.93], [7.44, 6.41, 2.04], [6.53, 6.92, 10.28], [6.63, 7.62, 5.91], [1.51, 6.24, 5.39], [9.77, 1.17, 2.59], [9.77, 10.87, 8.73], [5.26, 8.99, 3.06], [9.65, 2.79, 8.31], [8.11, 10.18, 4.12], [0.37, 9.32, 4.63], [10.23, 6.93, 2.28], [1.66, 9.23, 9.17], [9.42, 7.63, 6.92], [6.76, 1.33, 1.96]]}}, "density": {"method": "The volume that VASP's r²SCAN+rVV10 gave after the learned potential's quench.", "known_error": "It was 4% from the measured density (root mean square) in 45 oxide glasses and dense films.", "g_per_cm3": 6.57}, "thermal_conductivity": {"method": "Calculated by the harmonic theory of Allen and Feldman, in r²SCAN+rVV10 without spin, by our plane-wave PAW DFT code. That relaxed the cell's atoms again at its volume, to 0.003 eV/Å, and found its force constants by perturbation theory, at 500 eV and Γ. They were interpolated to 4×4×4 wavevectors, with the long-ranged forces of the Born charges. A mode's diffusivity sums its couplings to the others by the heat flux, and we gave that sum's delta function a Gaussian's standard deviation of 1.1 meV, which is four spacings of the lower half of the modes. The modes have Bose–Einstein statistics, and the structure is frozen at every temperature. Anharmonicity, the long free paths of sound waves, any electrons' heat and a film's interfaces are left out.", "known_error": "It usually reads low, and it failed its check on films. For about 55 bulk oxide glasses at room temperature, it gave a median 0.8 of the measured value, and 0.65 to 1.1 for eight in ten. About a quarter of those were measured as diffusivities, which we multiplied by our own heat capacities. For 19 oxide and nitride films the median was 0.8 too, but that range was 0.5 to 1.6, and it predicted the changes between one laboratory's films no better than assuming none. In–Zn and In–Ga–Zn oxides read 0.45 to 0.75, and no oxide of Hf or Zr could be checked. Other temperatures are nearly unchecked, and the cold values can be much lower still, as Si₃N₄'s was at 100 K.", "cautions": ["Some of these results are doubtful; see the notes after them."], "at_300_k_w_per_m_k": 0.755, "along_x_y_and_z_at_300_k_w_per_m_k": [0.803, 0.741, 0.721], "by_temperature_w_per_m_k": {"100 K": 0.357, "150 K": 0.506, "200 K": 0.618, "250 K": 0.698, "300 K": 0.755, "400 K": 0.826, "500 K": 0.865, "600 K": 0.888}, "notes_on_the_results": {"cautions": ["In this cell, some interpolated modes away from Γ are imaginary, and are left out."]}}, "dielectric_response": {"method": "Perturbation theory in r²SCAN+rVV10 by our DFT code, on a shifted 2×2×2 mesh, with the ions' part from the harmonic modes at Γ. One soft mode can dominate that part in a cell.", "known_error": "These weren't themselves checked against measurements. In 356 oxide cells both constants were a median 2% above those of a method in VASP, whose static constant erred by about 25% against measured oxides. That one was 1.6 to 1.8 times too high for five of nine films with much La or Zr, and only 0.4 to 0.6 of the four highest measured constants, those of Nb₂O₅, SrTa₂O₆, LaLuO₃ and a bismuth borate.", "electronic_dielectric_constant": 5.63, "static_dielectric_constant": 48.6, "mean_born_charges_e": {"Bi": 4.43, "O": -2.71, "Ti": 5.12}}, "run_times": ["r²SCAN+rVV10 relaxation, perturbation theory with a field and Allen–Feldman sums in our DFT code (97 atoms): 620 s on 16 vCPUs (AMD EPYC)."]}